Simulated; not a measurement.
{"formula": "Ca7Co4Sn13", "space_group": "P4/m", "property": "relaxed structure and formation energy", "method": {"name": "r²SCAN", "program": "dft", "known_error": "On magnetic metals in our tests, it missed measured formation enthalpies by 0.08 eV per atom and volumes by 2% on average. Its competing phases and elements may have used any of our builds. Put on one zero, their energies agreed within 0.13 meV per atom in nine of ten, but about one magnetic run in fifty ended in another state."}, "notes": ["A learned potential took the relaxation's first steps, and DFT finished it. No distortion of lower symmetry was looked for, except any that an order of spins or orbitals brings, so the crystal may be unstable against one.", "The values with spin–orbit coupling rest on a further run, with no atom moved and the spins started along c. All the others leave it out.", "The hull is built from a list of measured and predicted phases of these elements, in the same method. Most of those were relaxed by a learned potential and then loosely by DFT, which in a few left the potential's cell as it was.", "In our tests the cohesive energies of 22 transition metals missed by 0.4 eV per atom on average, and a compound carries its elements' errors in proportion.", "The states at the Fermi level are averaged over about 0.1 eV.", "A label such as Ca1 counts that element's sites, in the structure's order.", "The formation energy is relative to fcc Ca, ferromagnetic fcc Co (lower in r²SCAN than its usual form) and grey Sn.", "Our list of phases has no other structure of this formula, so none was compared.", "r²SCAN puts the magnetic metals Cr, Fe and Co too low in energy beside many of their compounds, so one that has been made can seem unstable, most of all where that element is among its competing phases. In our tests, the formation energies of CoSb, Co₂P, Zr₂Co, HfCo₂, FeGe, FeSi and Cr₃Si lay about 0.1 to 0.2 eV per atom above measured ones, but those of Pt's alloys with Cr or Fe (CrPt₃, FePt, FePt₃ and Fe₃Pt) lay about as far below. r²SCAN puts grey tin, the reference for Sn, about 0.1 eV per atom too far below white tin, the metal (against the real difference in Mehl et al., arXiv:2010.07168). So a metal's formation energy can be about 0.1 eV too high for each Sn atom, as our fit to measured intermetallics also finds, with a wide scatter. That changes its energy above the hull only where elemental Sn is a competing phase."], "caution": "Some of these results are doubtful; see the notes after them.", "structure": {"cell": {"a": 11.145, "c": 4.609}, "sites": [["Ca", "1a", 0, 0, 0], ["Ca", "2f", 0, 0.5, 0.5], ["Ca", "4k", 0.3301, 0.3383, 0.5], ["Co", "4j", 0.1176, 0.7247, 0], ["Sn", "1c", 0.5, 0.5, 0], ["Sn", "4j", 0.1116, 0.281, 0], ["Sn", "4j", 0.2119, 0.5213, 0], ["Sn", "4k", 0.0765, 0.8042, 0.5]], "relaxed_in": "r²SCAN", "before_relaxation": {"source": "a guess, made by putting other elements into another crystal's structure, and relaxing or resizing it with learned potentials", "space_group": "P4/m", "cell": {"a": 11.184, "c": 4.604}, "sites": [["Ca", "1a", 0, 0, 0], ["Ca", "2f", 0, 0.5, 0.5], ["Ca", "4k", 0.3293, 0.3353, 0.5], ["Co", "4j", 0.1165, 0.723, 0], ["Sn", "1c", 0.5, 0.5, 0], ["Sn", "4j", 0.1123, 0.2783, 0], ["Sn", "4j", 0.2124, 0.5206, 0], ["Sn", "4k", 0.0739, 0.8043, 0.5]]}}, "values": {"formation_energy_eV_per_atom": -0.406, "energy_above_hull_meV_per_atom": 68, "cohesive_energy_eV_per_atom": 3.57, "band_gap_eV": 0.0, "states_at_fermi_level_per_eV_per_atom": 0.47, "unenhanced_sommerfeld_coefficient_mJ_per_K2_per_mol_of_atoms": 1.1, "density_g_per_cm3": 5.97, "volume_Å3_per_atom": 23.85, "magnetic_order": "antiferromagnetic", "kind_of_order_is_decided_in_this_method": true, "net_moment_μB_per_formula_unit": 0.0, "formation_energy_with_spin_orbit_eV_per_atom": -0.407, "band_gap_with_spin_orbit_eV": 0.0, "states_at_fermi_level_with_spin_orbit_per_eV_per_atom": 0.47, "dimensions_of_bonding": 3, "is_polar": false, "nearest_neighbours_Å": {"Co–Sn": 2.5, "Sn–Sn": 2.9, "Ca–Sn": 3.17}, "neighbours": {"Ca1": "12 Sn (8 at 3.29 and 4 at 3.37 Å) and 4 Co at 3.34 Å", "Ca2": "10 Sn (4 at 3.31, 2 at 3.50 and 4 at 3.58 Å) and 4 Co at 3.65 Å", "Ca3": "9 Sn at 3.17 to 3.48 Å, 2 Co at 3.43 Å and 2 Ca at 3.70 Å", "Co": "5 Sn at 2.50 to 2.58 Å and 5 Ca (1 at 3.34, 2 at 3.43 and 2 at 3.65 Å)", "Sn1": "4 Sn at 3.22 Å and 8 Ca at 3.48 Å", "Sn2": "2 Co at 2.56 and 2.58 Å (134° apart), 5 Sn (1 at 2.90, 2 at 3.26 and 2 at 3.37 Å) and 5 Ca (1 at 3.37, 2 at 3.41 and 2 at 3.58 Å) [distorted cuboctahedron]", "Sn3": "1 Co at 2.50 Å, 2 Sn at 2.90 and 3.22 Å and 6 Ca (2 at 3.17, 2 at 3.31 and 2 at 3.35 Å)", "Sn4": "2 Co at 2.51 Å (133° apart), 6 Sn (2 at 3.26, 2 at 3.31 and 2 at 3.37 Å) and 4 Ca (1 at 3.28, 2 at 3.29 and 1 at 3.50 Å)"}, "lowest_mixture_of_other_formulas": [{"formula": "CaSn2", "space_group": "R-3m", "share_of_atoms": 0.75, "formation_energy_eV_per_atom": -0.548, "structure_is_by_analogy": true}, {"formula": "Co", "share_of_atoms": 0.167}, {"formula": "CaSn", "space_group": "Cmcm", "share_of_atoms": 0.083, "formation_energy_eV_per_atom": -0.75, "structure_is_from": "the Materials Project"}], "energy_above_that_mixture_meV_per_atom": 68}, "notes_on_the_results": {"notes": ["The relaxed crystal is itself among the listed phases, one built by analogy with a form of Ca₇Ni₄Sn₁₃.", "Only some starts reach its moments, and DFT often gives such a metal moments that the real one lacks, so this one's may not be real."]}, "run_times": {"relaxation_and_ground_state": ["The learned potential PET-OMat, first guess at the structure, which DFT may not use (24 atoms): 12 s on 4 vCPUs (Intel Xeon).", "r²SCAN single point, 3 runs (24 atoms): from 44 s (64 k-points, light settings) to 1.8 min (16 k-points, spin-polarised) on 4 vCPUs (Intel Xeon), summing to 3.7 min.", "r²SCAN single point, 18 runs: from 6 s (24 atoms, 72 k-points, light settings) to 1.8 min (24 atoms, 72 k-points, spin-polarised, light settings) on 16 vCPUs, summing to 11 min.", "r²SCAN relaxation, 4 runs (24 atoms, 72 k-points, spin-polarised): from 40 s to 90 s (both of those: 6 steps) on 16 vCPUs, summing to 3.9 min.", "r²SCAN single point with band energies (48 atoms, 96 k-points, bands at 47 k-points, spin-polarised): 2.5 min on 16 vCPUs (AMD EPYC).", "r²SCAN single point with density of states (48 atoms, 16 k-points, 128-point k-mesh for the density of states, spin-polarised): 78 s on 16 vCPUs (Intel Xeon).", "r²SCAN+SOC single point with density of states (48 atoms, 16 k-points, 128-point k-mesh for the density of states): 6.5 min on 16 vCPUs (AMD EPYC).", "Together these used 7.1 vCPU-hours."]}}